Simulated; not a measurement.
{"formula": "Mg14AlSi", "space_group": "Amm2", "property": "relaxed structure and formation energy", "method": {"name": "r²SCAN", "program": "dft", "known_error": "On alloys and other crystals with few anions or none in our tests, it missed measured formation enthalpies by 0.05 eV per atom and volumes by 1.5% on average. Its competing phases and elements may have used any of our builds. Put on one zero, their energies agreed within 0.13 meV per atom in nine of ten, but about one magnetic run in fifty ended in another state."}, "notes": ["A learned potential took the relaxation's first steps, and DFT finished it. No distortion of lower symmetry was looked for, except any that an order of spins or orbitals brings, so the crystal may be unstable against one.", "The hull is built from a list of measured and predicted phases of these elements, in the same method. Most of those were relaxed by a learned potential and then loosely by DFT, which in a few left the potential's cell as it was.", "The states at the Fermi level are averaged over about 0.1 eV.", "A label such as Mg1 counts that element's sites, in the structure's order.", "The formation energy is relative to hcp Mg, fcc Al and diamond Si.", "The relaxed crystal is itself among the listed phases, one from the Materials Project."], "structure": {"cell": {"a": 10.076, "b": 6.305, "c": 10.762}, "sites": [["Mg", "2a", 0, 0, 0], ["Mg", "2a", 0, 0, 0.4993], ["Mg", "4c", 0.2514, 0, 0.6682], ["Mg", "4c", 0.2546, 0, 0.1679], ["Mg", "4d", 0, 0.2491, 0.2525], ["Mg", "4e", 0.5, 0.2493, 0.7459], ["Mg", "8f", 0.2645, 0.2481, 0.9215], ["Al", "2b", 0.5, 0, 0.5037], ["Si", "2b", 0.5, 0, 0.0058]], "relaxed_in": "r²SCAN", "before_relaxation": {"source": "a calculated one from the Alexandria database", "space_group": "Amm2", "cell": {"a": 10.06, "b": 6.35, "c": 10.893}, "sites": [["Mg", "2a", 0, 0, 0], ["Mg", "2a", 0, 0, 0.4994], ["Mg", "4c", 0.2526, 0, 0.6669], ["Mg", "4c", 0.2556, 0, 0.1668], ["Mg", "4d", 0, 0.2494, 0.2523], ["Mg", "4e", 0.5, 0.2492, 0.7446], ["Mg", "8f", 0.2657, 0.248, 0.9204], ["Al", "2b", 0.5, 0, 0.5028], ["Si", "2b", 0.5, 0, 0.0056]]}}, "values": {"formation_energy_eV_per_atom": 0.041, "energy_above_hull_meV_per_atom": 82, "cohesive_energy_eV_per_atom": 1.97, "band_gap_eV": 0.0, "states_at_fermi_level_per_eV_per_atom": 0.37, "unenhanced_sommerfeld_coefficient_mJ_per_K2_per_mol_of_atoms": 0.87, "density_g_per_cm3": 1.92, "volume_Å3_per_atom": 21.37, "magnetic_order": "none", "dimensions_of_bonding": 3, "is_polar": true, "nearest_neighbours_Å": {"Mg–Si": 2.98, "Mg–Al": 2.99, "Mg–Mg": 3.03}, "neighbours": {"Mg1, Mg2 and Mg5": "12 Mg at 3.09 to 3.23 Å [anticuboctahedron]", "Mg3": "1 Al at 3.07 Å and 11 Mg at 3.07 to 3.15 Å [anticuboctahedron]", "Mg4": "1 Si at 3.03 Å and 11 Mg at 3.05 to 3.16 Å", "Mg6": "2 Si at 3.03 and 3.21 Å, 8 Mg at 3.03 to 3.16 Å and 2 Al at 3.04 and 3.19 Å", "Mg7": "1 Si at 2.98 Å, 1 Al at 2.99 Å and 10 Mg at 3.03 to 3.23 Å", "Al": "10 Mg at 2.99 to 3.19 Å and 2 Si at 3.15 Å [anticuboctahedron]", "Si": "10 Mg (4 at 2.98, 4 at 3.03 and 2 at 3.21 Å) and 2 Al at 3.15 Å [anticuboctahedron]"}, "lowest_mixture_of_other_formulas": [{"formula": "Mg", "share_of_atoms": 0.656}, {"formula": "Mg2Si", "space_group": "Fm-3m", "share_of_atoms": 0.188, "formation_energy_eV_per_atom": -0.204, "structure_is_from": "the Materials Project"}, {"formula": "Mg3Al2", "space_group": "P4_132", "share_of_atoms": 0.156, "formation_energy_eV_per_atom": -0.018, "structure_is_from": "OQMD"}], "energy_above_that_mixture_meV_per_atom": 82}, "notes_on_the_results": {"notes": ["Another structure of this formula, one from the Materials Project in space group P-6m2, lies 6 meV per atom below the crystal. That structure has a formation energy of 0.034 eV per atom and 21.3 Å³ per atom, and is listed with 16 atoms in its primitive cell. On its own mesh of k-points, that structure's gap is zero in r²SCAN.", "No moments survive from a start with parallel spins."]}, "run_times": {"relaxation_and_ground_state": ["The learned potential PET-MAD, first guess at the structure, which DFT may not use (16 atoms): 18 s on 4 vCPUs (Intel Xeon).", "r²SCAN single point, 2 runs (16 atoms): 25 s (32 k-points, spin-polarised) and 28 s (108 k-points, light settings) on 4 vCPUs (Intel Xeon).", "r²SCAN single point (16 atoms, 108 k-points, spin-polarised, light settings): 7 s on 16 vCPUs (AMD EPYC).", "r²SCAN relaxation, 2 runs (16 atoms): 16 s (120 k-points, 6 steps) and 24 s (640 k-points, 4 steps) on 16 vCPUs (AMD EPYC).", "r²SCAN single point with band energies (16 atoms, 144 k-points, bands at 126 k-points): 14 s on 16 vCPUs (AMD EPYC).", "Together these used 21 vCPU-minutes."]}}